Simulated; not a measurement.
{"material": "TiC on 3C-SiC(110)", "family": "contacts to silicon carbide", "design": {"semiconductor": "3C-SiC", "face": "(110)", "contact": "TiC"}, "name": "TiC on 3C-SiC(110)", "semiconductor": "3C-SiC", "semiconductor_face": "(110)", "contact": "TiC", "contact_structure": "rock salt", "contact_space_group": "Fm-3m", "spin": "none, so any magnetic order is left out", "terminating_element": null, "segregated_element": null, "method": "Periodic cells of alternating semiconductor and contact, each with two interfaces and its own orientation of the contact, which takes the strain. The learned potential PET-MAD chose each cell's endings and arrangement. Our DFT code then relaxed all but the semiconductor's middle in r²SCAN (PAW, 480 eV). A barrier joins r²SCAN's Fermi level to the bulk's HSE06 band edges through the electrostatic potential in that middle, with spin–orbit coupling in the valence edge. It and the interface energy are means of the cell's two interfaces. The interface energy is against the bulk semiconductor and the strained contact, whose strain energy is the learned potential's, at the chemical potentials given, which are in the middle of any range that is left free, and against the pure element for any added atoms. That with no reservoir has each cell at the potentials that favour it least, of those that the two crystals allow. A relaxation has settled once its forces are under 0.12 eV/Å and the next step promises under 0.03 eV, or once they are under 0.35 eV/Å and two steps have gained under 0.03 eV.", "check_against_measurements": {"summary": "This method failed its comparison with measurements on such contacts. Against 8 published barriers of cleanly laid or reacted contacts on bare 6H-SiC, it was 0.39 eV off (root mean square), and 0.18 eV too high on average. Seven more, on oxygen-covered 3C-SiC, were 0.71 eV too low. Over all 15, the difference between two contacts was 0.51 eV off, which is worse than the 0.41 eV of predicting none, and had the right sign in only 12 of 23 pairs that differ by 0.2 eV or more. Most compounds, and interface energies, are unchecked. The calculated gaps are 0.11 to 0.14 eV under the measured ones in Hara's thesis (Kyoto University). So these values are this method's, and aren't known to be a real contact's.", "properties": {}}, "notes": ["with one cell, the barrier is that of the arrangement found, and another search could give a different one", "every interface is clean and at 0 K; the search lets the outer 3 to 4 Å of each crystal mix, which for a reactive metal can take up most or all of the contact, as that may be only 11 Å thick", "the search is short and can miss the lowest arrangement, and the barriers have no image lowering or band bending", "the k-mesh is shifted to leave out the zone's centre, so states at a band's very edge aren't sampled; a negative barrier means that the Fermi level lies in the band, and its size is rough", "VASP supplied the band edges' small steps from the k-mesh to the true extrema, and the spin–orbit shift"], "electron_barrier_eV": 0.87, "hole_barrier_eV": 1.35, "hse06_band_gap_eV": 2.22, "interface_energy_J_per_m2": 1.83, "interface_energy_with_no_reservoir_J_per_m2": 2.25, "values_are": "means over the cells", "cells_without_a_result": 0, "barrier_standard_error_eV": 0.27, "barrier_standard_error_is": "from the 0.27 eV by which such a contact's cells usually scatter", "chemical_potentials_against_the_elements_eV": {"Si": -0.36, "C": -0.36, "Ti": -1.73}, "cells": [{"contact_face": "(110)", "contact_strains_percent": [0.6, 0.6], "area_angstrom2": 26.8, "formula": "C42Si28Ti18", "electron_barrier_eV": 0.87, "hole_barrier_eV": 1.35, "interface_energy_J_per_m2": 1.83, "k_mesh": [6, 6, 1], "largest_force_eV_per_angstrom": 0.112, "relaxation_settled": true, "thickest_mixed_layer_angstrom": 0.0, "contact_atoms": 36, "contact_atoms_over_3.6_angstrom_from_the_semiconductors": 20, "structure_from_the_learned_potential": {"lattice_angstrom": [[3.079, 4.354, 0.0], [-3.079, 4.354, 0.0], [1.536, 2.17, 34.723]], "species": ["Ti", "Ti", "C", "C", "Ti", "Ti", "C", "C", "Ti", "Ti", "C", "C", "Si", "Si", "Si", "Si", "C", "C", "C", "C", "Si", "Si", "C", "C", "Si", "Si", "Si", "C", "Si", "C", "Si", "C", "Si", "C", "Si", "C", "Si", "C", "Si", "C", "Si", "C", "Si", "C", "Si", "C", "Si", "C", "Si", "C", "Si", "C", "Si", "C", "Si", "C", "Si", "C", "C", "C", "Si", "Si", "Si", "Si", "C", "C", "Ti", "Ti", "C", "C", "Ti", "Ti", "C", "C", "Ti", "Ti", "C", "C", "Ti", "Ti", "C", "C", "Ti", "Ti", "C", "C", "Ti", "Ti"], "cartesian_positions_angstrom": [[0.009, 3.788, -15.849], [0.009, 8.141, -15.849], [0.009, 5.964, -15.818], [0.009, 1.61, -15.818], [1.548, 5.966, -14.367], [-1.531, 5.966, -14.367], [1.549, 3.79, -14.253], [-1.53, 3.79, -14.253], [0.009, 8.162, -12.85], [0.009, 3.808, -12.85], [0.008, 1.616, -12.642], [0.008, 5.97, -12.641], [1.546, 6.308, -11.603], [-1.533, 6.308, -11.603], [-0.002, 8.678, -10.031], [-0.002, 4.323, -10.031], [1.538, 5.427, -9.965], [-1.54, 5.427, -9.965], [-0.0, 3.255, -8.482], [-0.0, 7.61, -8.481], [1.54, 2.177, -8.458], [-1.539, 2.177, -8.458], [-1.54, 5.442, -6.927], [1.538, 5.442, -6.927], [-0.001, 0.002, -6.932], [-0.001, 4.355, -6.933], [-1.54, 6.531, -5.386], [-0.001, 7.618, -5.393], [-1.539, 2.177, -5.386], [-0.0, 3.266, -5.393], [-3.079, 4.354, -3.848], [-1.539, 5.442, -3.848], [0.0, 4.354, -3.848], [1.539, 5.442, -3.848], [-1.539, 6.531, -2.309], [0.0, 7.619, -2.309], [-1.539, 2.177, -2.309], [0.0, 3.265, -2.309], [-3.079, 4.354, -0.77], [-1.539, 5.442, -0.77], [0.0, 4.354, -0.77], [1.539, 5.442, -0.77], [-1.539, 6.531, 0.77], [0.0, 7.619, 0.77], [-1.539, 2.177, 0.77], [0.0, 3.265, 0.77], [-3.079, 4.354, 2.309], [-1.539, 5.442, 2.309], [0.0, 4.354, 2.309], [1.539, 5.442, 2.309], [-1.539, 6.531, 3.848], [0.0, 7.619, 3.848], [-1.539, 2.177, 3.848], [0.0, 3.265, 3.848], [-3.078, 4.351, 5.38], [-1.54, 5.433, 5.398], [0.0, 4.353, 5.379], [1.54, 5.433, 5.398], [0.003, 7.602, 6.888], [0.002, 3.248, 6.887], [-1.538, 6.497, 6.948], [1.54, 6.496, 6.948], [0.003, 8.488, 8.526], [0.003, 4.134, 8.525], [-1.535, 3.79, 9.566], [1.544, 3.79, 9.566], [1.545, 5.985, 9.774], [-1.533, 5.985, 9.774], [0.005, 1.612, 11.178], [0.005, 5.965, 11.178], [0.004, 8.141, 11.292], [0.004, 3.788, 11.292], [1.545, 3.784, 12.744], [-1.534, 3.784, 12.744], [-1.535, 5.961, 12.774], [1.543, 5.961, 12.774], [0.005, 5.96, 14.288], [0.005, 1.606, 14.288], [0.005, 3.784, 14.302], [0.005, 8.138, 14.302], [-1.534, 3.782, 15.825], [1.545, 3.782, 15.825], [1.544, 5.961, 15.825], [-1.534, 5.961, 15.825], [0.005, 5.958, 17.362], [0.005, 1.604, 17.362], [0.005, 3.783, 17.348], [0.005, 8.136, 17.348]]}, "structure_relaxed_in_r2scan": {"lattice_angstrom": [[3.079, 4.354, 0.0], [-3.079, 4.354, 0.0], [1.539, 2.174, 34.585]], "species": ["Ti", "Ti", "C", "C", "Ti", "Ti", "C", "C", "Ti", "Ti", "C", "C", "Si", "Si", "Si", "Si", "C", "C", "C", "C", "Si", "Si", "C", "C", "Si", "Si", "Si", "C", "Si", "C", "Si", "C", "Si", "C", "Si", "C", "Si", "C", "Si", "C", "Si", "C", "Si", "C", "Si", "C", "Si", "C", "Si", "C", "Si", "C", "Si", "C", "Si", "C", "Si", "C", "C", "C", "Si", "Si", "Si", "Si", "C", "C", "Ti", "Ti", "C", "C", "Ti", "Ti", "C", "C", "Ti", "Ti", "C", "C", "Ti", "Ti", "C", "C", "Ti", "Ti", "C", "C", "Ti", "Ti"], "cartesian_positions_angstrom": [[0.002, 3.804, -15.829], [0.002, 8.158, -15.829], [0.001, 5.979, -15.77], [0.001, 1.625, -15.77], [1.54, 5.98, -14.323], [-1.538, 5.98, -14.323], [1.54, 3.813, -14.21], [-1.538, 3.813, -14.21], [0.001, 8.156, -12.83], [0.001, 3.802, -12.83], [0.001, 1.61, -12.618], [0.001, 5.964, -12.618], [1.54, 6.418, -11.55], [-1.538, 6.418, -11.55], [0.001, 8.677, -10.056], [0.001, 4.323, -10.056], [1.54, 5.433, -9.975], [-1.539, 5.433, -9.975], [0.0, 3.259, -8.478], [0.0, 7.612, -8.478], [1.54, 2.176, -8.46], [-1.539, 2.176, -8.46], [-1.539, 5.441, -6.926], [1.54, 5.441, -6.926], [0.0, 0.001, -6.938], [0.0, 4.354, -6.937], [-1.539, 6.53, -5.389], [0.0, 7.619, -5.392], [-1.539, 2.176, -5.389], [0.0, 3.265, -5.392], [-3.079, 4.354, -3.848], [-1.539, 5.442, -3.848], [0.0, 4.354, -3.848], [1.539, 5.442, -3.848], [-1.539, 6.531, -2.309], [0.0, 7.619, -2.309], [-1.539, 2.177, -2.309], [0.0, 3.265, -2.309], [-3.079, 4.354, -0.77], [-1.539, 5.442, -0.77], [0.0, 4.354, -0.77], [1.539, 5.442, -0.77], [-1.539, 6.531, 0.77], [0.0, 7.619, 0.77], [-1.539, 2.177, 0.77], [0.0, 3.265, 0.77], [-3.079, 4.354, 2.309], [-1.539, 5.442, 2.309], [0.0, 4.354, 2.309], [1.539, 5.442, 2.309], [-1.539, 6.531, 3.848], [0.0, 7.619, 3.848], [-1.539, 2.177, 3.848], [0.0, 3.265, 3.848], [-3.078, 4.353, 5.38], [-1.54, 5.436, 5.394], [0.0, 4.354, 5.38], [1.54, 5.436, 5.394], [0.0, 7.61, 6.896], [0.0, 3.257, 6.895], [-1.539, 6.501, 6.971], [1.54, 6.501, 6.971], [0.0, 8.592, 8.471], [0.0, 4.238, 8.471], [-1.539, 3.787, 9.539], [1.54, 3.787, 9.539], [1.54, 5.979, 9.751], [-1.539, 5.979, 9.751], [0.001, 1.635, 11.131], [0.001, 5.989, 11.131], [0.001, 8.156, 11.246], [0.001, 3.802, 11.246], [1.54, 3.8, 12.693], [-1.538, 3.8, 12.693], [-1.538, 5.979, 12.751], [1.541, 5.979, 12.751], [0.001, 5.978, 14.222], [0.001, 1.624, 14.222], [0.001, 3.799, 14.25], [0.001, 8.153, 14.25], [-1.538, 3.8, 15.754], [1.541, 3.8, 15.754], [1.541, 5.976, 15.754], [-1.538, 5.976, 15.754], [0.002, 5.977, 17.286], [0.002, 1.624, 17.286], [0.002, 3.799, 17.258], [0.002, 8.152, 17.258]]}}], "notes_on_the_results": {"notes": ["the search could add or remove atoms at the chemical potentials given, as if from a reservoir, and the interface energy includes what that gained; had the two crystals been their only source, with pure elements left over, the same cells would give 2.25 J/m², or less if those elements reacted in turn"]}, "run_times": ["structure search with the learned potential PET-MAD, 3 runs (88 to 181 atoms): 552 to 999 s each on 16 vCPUs (AMD EPYC).", "r²SCAN relaxation in our DFT code (88 atoms): 135 s on 16 vCPUs (Intel Xeon).", "r²SCAN single point in our DFT code (88 atoms): 157 s on 16 vCPUs (Intel Xeon)."]}